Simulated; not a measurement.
{"formula": "TiSiO4", "space_group": "F-43m", "property": "Seebeck coefficient against doping and temperature", "of": {"carriers": "holes"}, "method": {"name": "Boltzmann equation at a constant relaxation time, on HSE06's bands with spin–orbit coupling, as our own script fitted them to its levels and r²SCAN's", "program": "The DFT code and BoltzTraP2 26.3.1", "known_error": "In our only tests with gaps over 1 eV in r²SCAN, on three oxides and TiCoSb, whose gaps reach 2.2 eV, it fell short of all 14 measured coefficients, typically by a third."}, "notes": ["BoltzTraP2 interpolated the bands from 72 k-points that symmetry leaves distinct, and misses further points near the edges by about 2 meV.", "Each mass is that of one parabolic band with as many holes and the same conductivity or Seebeck coefficient.", "While one sign of carrier conducts, the coefficient depends on how the relaxation time changes with energy, and not on its length. The second set of values has scattering in proportion to the density of states, which in doped crystals missed measurements by more, nearly always falling short, and sometimes had the wrong sign.", "Doping only moves the Fermi level in the static crystal's bands, which is crude at 10²¹ per cm³. Phonon drag and polarons are left out, and whether the crystal can be so doped or so heated isn't calculated.", "The remaining notes are on the crystal's structure and ground state.", "In a wide-gap oxide of Ti, V, Nb, Ta, Mo or W, the gap in r²SCAN is typically 0 to 15% below the measured edge of absorption, by our tests."], "caution": "Some of these results are doubtful; see the notes after them.", "structure": {"cell": {"a": 7.89}, "sites": [["Ti", "4a", 0, 0, 0], ["Si", "4c", 0.25, 0.25, 0.25], ["O", "16e", 0.1316, 0.1316, 0.1316]], "relaxed_in": "r²SCAN", "starting_structure": "a calculated one from the Alexandria database"}, "values": {"net_doping_per_cm3": [1e+18, 1e+19, 1e+20, 1e+21], "seebeck_coefficient_microvolt_per_K": {"300 K": [758, 559, 361, 163], "600 K": [813, 615, 417, 218], "900 K": [844, 646, 447, 249]}, "seebeck_coefficient_with_scattering_by_density_of_states_microvolt_per_K": {"300 K": [751, 553, 355, 160], "600 K": [810, 612, 414, 216], "900 K": [841, 643, 444, 246]}, "conductivity_over_relaxation_time_1e18_per_ohm_m_s": {"300 K": [0.015, 0.15, 1.5, 15], "600 K": [0.014, 0.14, 1.4, 14], "900 K": [0.013, 0.13, 1.3, 13]}, "fermi_level_below_the_valence_band_top_eV": {"300 K": [-0.17, -0.11, -0.05, 0.02], "600 K": [-0.39, -0.27, -0.15, -0.02], "900 K": [-0.62, -0.44, -0.26, -0.07]}, "conductivity_mass_in_electron_masses": {"300 K": [1.8, 1.8, 1.8, 1.9], "600 K": [2.0, 2.0, 2.0, 2.0], "900 K": [2.1, 2.1, 2.1, 2.2]}, "seebeck_mass_in_electron_masses": {"300 K": [7.7, 7.7, 7.7, 6.9], "600 K": [6.0, 6.0, 5.9, 5.6], "900 K": [5.0, 5.0, 5.0, 4.8]}, "highest_power_factor_over_relaxation_time_1e10_W_per_m_K2_s": {"300 K": 40, "600 K": 66, "900 K": 80}, "doping_at_that_power_factor_per_cm3": {"300 K": 9e+20, "600 K": 1e+21, "900 K": 1e+21}, "seebeck_coefficient_at_that_power_factor_microvolt_per_K": {"300 K": 173, "600 K": 218, "900 K": 249}, "gap_of_these_bands_eV": 5.85}, "ground_state": {"method": "r²SCAN", "program": "dft", "energy_above_hull_meV_per_atom": 85, "magnetic_order": "none"}, "notes_on_the_results": {"notes": ["The bands are r²SCAN's, corrected by a fit to HSE06's own levels at 56 k-points. Near the edges the fit misses a point that is left out of it by about 2 meV, on average.", "The bands have a gap of 5.85 eV, against a gap of 4.59 eV in r²SCAN with spin–orbit coupling.", "Within 0.3 eV of their top, the valence bands have maxima at Γ (one valley, shared by 2 bands) and at Γ (one valley, 0.02 eV lower).", "The highest power factor is sought among the dopings of 10¹⁷ to 10²¹ per cm³ that give the coefficient the carriers' own sign, and leave the Fermi level within 0.5 eV of the gap. At 600 and 900 K it is still rising at one of those limits."]}, "run_times": {"this_property": ["r²SCAN+SOC single point with band energies, 4 runs (6 atoms, 4×4×4 k-mesh): from 9 s (bands at 6 k-points) to 13 s (bands at 20 k-points) on 4 vCPUs (AMD EPYC), summing to 41 s.", "r²SCAN+SOC single point with band energies (6 atoms, 4×4×4 k-mesh, bands at 82 k-points): 10 s on 16 vCPUs (AMD EPYC).", "Gaussian-process model of a hybrid's correction to the bands, 3 runs: 2 s each on 4 vCPUs (AMD EPYC), summing to 6 s.", "HSE06+SOC single point with band energies, 2 runs (6 atoms, 4×4×4 k-mesh, light settings): 57 s (bands at 20 k-points) and 60 s (bands at 28 k-points) on 16 vCPUs (AMD EPYC).", "BoltzTraP2, band interpolation and Boltzmann transport (6 atoms, 12 bands, 72 irreducible k-points): 11 s on 4 vCPUs (AMD EPYC).", "BoltzTraP2, band interpolation and search for valleys (6 atoms, 12 bands, 72 irreducible k-points): 4 s on 4 vCPUs (AMD EPYC).", "Together these used 38 vCPU-minutes."]}}